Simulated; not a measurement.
{"formula": "K2BeGeSe4", "space_group": "I-4", "property": "effective masses", "method": {"name": "r²SCAN+rVV10 without spin–orbit coupling or phonons, as the bare bands' conductivity masses, averaged over each edge's carriers at 300 K", "program": "The DFT code and BoltzTraP2 26.3.1", "known_error": "In our tests against HSE06 with spin–orbit coupling, r²SCAN's mean masses were 8% off for the electrons of 12 semiconductors and 13% off for the holes of nine, which were mostly too light."}, "notes": ["A carrier's mass is the harmonic mean over directions.", "The distance to the next band is the least at one k-point, among the states within 0.1 eV of the edge.", "Coordinates of k are in the reciprocal axes of the conventional cell.", "The remaining notes are on the crystal's structure and ground state.", "The gap in r²SCAN+rVV10 is typically 20 to 30% too narrow, by our tests."], "structure": {"cell": {"a": 7.108, "c": 8.248}, "sites": [["K", "2a", 0, 0, 0], ["K", "2c", 0, 0.5, 0.25], ["Be", "2b", 0, 0, 0.5], ["Ge", "2d", 0, 0.5, 0.75], ["Se", "8g", 0.1482, 0.2488, 0.6087]], "relaxed_in": "r²SCAN+rVV10", "starting_structure": "a calculated one from the Alexandria database"}, "values": {"electron_mass_mₑ": 2.3, "electron_masses_by_direction_mₑ": {"in the ab plane": 3.8, "along c": 1.3}, "electron_density_of_states_mass_mₑ": 4.8, "effective_density_of_conduction_states_at_300_K_per_cm3": 2.6e+20, "conduction_bottom_at": "near k = (0.83, 0, 0)", "distance_to_the_next_conduction_band_eV": 1.37, "hole_mass_mₑ": 0.71, "hole_masses_by_direction_mₑ": {"in the ab plane": 1.0, "along c": 0.45}, "hole_density_of_states_mass_mₑ": 0.71, "effective_density_of_valence_states_at_300_K_per_cm3": 1.5e+19, "valence_top_at": "Γ", "distance_to_the_next_valence_band_eV": 0.63}, "ground_state": {"method": "r²SCAN+rVV10", "program": "dft", "energy_above_hull_meV_per_atom": 26, "magnetic_order": "none"}, "run_times": {"this_property": ["r²SCAN+rVV10 single point with band energies, 3 runs (8 atoms, 4×4×4 k-mesh): from 7 s (bands at 1 k-point) to 15 s (bands at 42 k-points) on 4 vCPUs (Intel Xeon), summing to 34 s.", "r²SCAN+rVV10 single point with band energies, 4 runs (8 atoms, 4×4×4 k-mesh): from 6 s (bands at 270 k-points) to 10 s (bands at 320 k-points) on 16 vCPUs (AMD EPYC), summing to 33 s.", "BoltzTraP2, band interpolation and Boltzmann transport (8 atoms, 3 bands, 565 irreducible k-points): 15 s on 4 vCPUs (Intel Xeon).", "Together these used 12 vCPU-minutes."]}}